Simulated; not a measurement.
{"formula": "Na3TlCl4", "space_group": "Pmmm", "property": "band gap", "method": {"name": "HSE06, without phonons or spin–orbit coupling, but for the values that name the coupling", "program": "dft", "known_error": "In our tests on ten halides of Tl or Pb, HSE06 without spin–orbit coupling missed the measured gap by 0.3 eV on average, either way."}, "notes": ["HSE06's band edges were sought on its k-mesh, at points where the ground state's bands lie at or near their edges, and where its own levels pointed to a narrower gap. So a place that symmetry doesn't fix is usually taken from those bands, and is only rough.", "The change that spin–orbit coupling makes to the gap is from HSE06 made self-consistent with it.", "In our tests on five halides of Tl or Pb, HSE06's gap with the coupling was 0.4 to 1.0 eV narrower than the measured one.", "Coordinates of k are in the reciprocal axes of the conventional cell."], "structure": {"cell": {"a": 4.017, "b": 5.92, "c": 8.369}, "sites": [["Na", "1a", 0, 0, 0], ["Na", "2t", 0.5, 0.5, 0.2385], ["Tl", "1c", 0, 0, 0.5], ["Cl", "1e", 0, 0.5, 0], ["Cl", "1g", 0, 0.5, 0.5], ["Cl", "2s", 0.5, 0, 0.218]], "relaxed_in": "r²SCAN+rVV10", "starting_structure": "a calculated one from the Alexandria database"}, "values": {"band_gap_eV": 3.7, "gap_type": "indirect", "valence_top_at": "near k = (0.14, 0.5, 0.5)", "conduction_bottom_at": "zone-boundary point k = (0.5, 0.5, 0)", "least_direct_gap_eV": 3.85, "least_direct_gap_at": "zone-boundary point k = (0.5, 0.5, 0)", "band_gap_with_spin_orbit_eV": 3.45, "least_direct_gap_with_spin_orbit_eV": 3.6}, "ground_state": {"method": "r²SCAN+rVV10", "program": "dft", "energy_above_hull_meV_per_atom": 56, "band_gap_eV": 3.18, "band_gap_with_spin_orbit_eV": 2.93, "magnetic_order": "none"}, "run_times": {"this_property": ["HSE06 single point with band energies, 2 runs (8 atoms, bands at 2 k-points): 10 s (32 k-points) and 13 s (16 k-points) on 16 vCPUs (Intel Xeon).", "HSE06+SOC single point with band energies (8 atoms, 16 k-points, bands at 2 k-points): 27 s on 16 vCPUs (Intel Xeon).", "Together these used 13 vCPU-minutes."]}}